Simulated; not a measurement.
{"title": "Selective deposition: Mo(CO)₆ [hexacarbonylmolybdenum] on a layer of the inhibitor IMe [1,3-dimethylimidazol-2-ylidene] on bare Mo(110)", "layer": {"each_molecule_binds_by": "IMe → C₅H₇N₂* + ½ H₂", "molecules_in_the_full_cell": 4, "molecules_per_nm2": 2.6, "note": "The layer is taken as given here, whether or not it would form and last at a process's temperature."}, "notation": "A star marks what is bound to the surface, and an inhibitor's group is written as its formula in square brackets.", "series": [{"series": "Selective deposition: Mo(CO)₆ [hexacarbonylmolybdenum] on a layer of IMe [1,3-dimethylimidazol-2-ylidene] on each surface", "what_changes": "the surface"}, {"series": "Selective deposition: each precursor on a layer of IMe [1,3-dimethylimidazol-2-ylidene] on bare Mo(110)", "what_changes": "the precursor"}, {"series": "Selective deposition: Mo(CO)₆ [hexacarbonylmolybdenum] on a layer of each inhibitor on bare Mo(110)", "what_changes": "the inhibitor"}], "method": {"slab": "The slab was cut from the bulk crystal, with 4 atomic layers. The lowest 2 are held at the bulk's places. Its pattern was then repeated in a wider cell. Learned potentials proposed the layer's packing. For this record DFT relaxed all but the 44 held atoms of the slab's 144 (Mo₈₈C₂₀H₂₈N₈), in a periodic cell of 12.96 by 13.34 Å at 117° (1.54 nm²) that is 27.5 Å high. Those atoms and that height are the full layer's.", "dft": "Plane-wave PAW DFT, with a cutoff of 540 eV (around which the plane waves fade out), a 2×2 mesh of k-points shifted from Γ by 0.5 and 0.5 of a step, Gaussian smearing of 0.2 eV and a dipole correction. Each gas is one molecule in a box, at the same cutoff. Structures were converged on r²SCAN+rVV10's own forces, to 0.05 eV/Å, or at worst 0.1, unless a doubt says otherwise, by our optimiser, in which a learned potential only chooses the next point. Each energy is then a single point with a search for lower electronic states, magnetic ones included. The values in optB88-vdW and rev-vdW-DF2 are such single points on r²SCAN+rVV10's structures, and not those methods' own minima or saddles.", "search": "The structures were proposed by the potential PET-MAD (PET-MAD-S 1.6, learned from r²SCAN without spin), with D3(BJ) added. For binding, the whole precursor was dropped on the layer from up to 32 starts, and the lowest were briefly annealed with the layer. A reaction's own start counts as bound too, unless the potential's way in to it has a hump that would hinder it. A lower start behind such a hump is noted, or listed as a reaction if it binds by over 1.8 eV. Each search's energies count from the lowest, in DFT, of a few forms of the layer alone, among them any lower one that it had itself made. These reactions were searched, unless a note says otherwise: the sort that is fastest on the clean face and up to two others, at the roomiest places that the layer leaves, and the likeliest of a few sorts of attack on the inhibitor. For each, the precursor was lowered into the layer from up to 32 starts, held with its bonds half made, and annealed. The lowest structures were climbed to saddles, or scanned along those bonds. Where the top was low, the precursor was also drawn back out by stages, to look for a higher point on its way in. DFT then converged the best path's top and its products, but didn't follow the path between them. A saddle has a negative curvature in DFT along the reacting bonds, and may have soft unstable motions besides. Where none was reached, the top is a structure that springs held, without the springs' energy, which can lie above or below the true saddle. Where the way in has a top too, the values are for the one whose free energy at 500 K is estimated to be higher, and each rate takes whichever is higher by its own method and temperature. A second learned potential also annealed some of the best structures, and its structure is used where DFT found that clearly lower. A lower pose or path, or another reaction altogether, may exist.", "states": "All of these are r²SCAN+rVV10's, unless a key names another method. An atom's number is its place in the cell, and a bonded neighbour is any atom within about 1.3 times the sum of the covalent radii, which at a saddle can be a mere contact. Energies count from the surface before the step, with any arriving gas far away. The dipole is the whole cell's, and is positive where its positive end is on top. The room above a site is the mean distance to the inhibitors' nearest heavy atom from points 1.5, 3 and 4.5 Å above it, each counted up to 6 Å. Positions are those of the precursor and the atoms that hold it, with the vacuum along +z.", "rates": "Rates are by transition-state theory, from each named method's energies on r²SCAN+rVV10's structures, with a value for each temperature. The spread is the range of the methods' logarithms. rev-vdW-DF2 and optB88-vdW are close kin, so their agreement shows little. Gases are ideal, with their translation, rigid rotation, symmetry number and spin. Estimated vibrations come from a rule of ours, which turns a gas's rigid motions into soft vibrations and is fitted to calculated ones, so their prefactors are only typical ones. On 919 calculated states, most of them outside that fit, it misses the free energy's thermal part by 12% on average (about 13-fold in a rate at 280 °C), and by far more with bulky ligands, so it's shifted to match a like calculated state where there is one. For a bulky precursor that is bonded or reacting on an insulator's layer, that shift instead comes from fits of ours to how tightly its structure is held, made on about 4,000 calculated states. With each face left out in turn, they miss those states' thermal part by 5% on average (about threefold in a rate at 250 °C). They're less sure in the most crowded states, and at a top that is no saddle. On a conductor's layer the same fits are used, and are less sure, since they were made on insulators. They're corrected there by half of their mean miss on the clean face, for that precursor or else for others. Every site is taken to cover 0.2 nm², to match the calculated one, to ignore its neighbours and to trap each molecule that strikes it while it's empty. Desorption follows from that by detailed balance. “At once” marks a constant over kT/h, about 10¹³ s⁻¹, where this theory fails and no spread is given. A reaction's rate is how fast an unreacted site is converted for good, if that were its only reaction. A product can fall back until its by-product leaves, or until a further step uses it up, which is assumed to take a second. Only the time that a site spends unreacted is counted, so a rate can exceed that step's. The rate includes the wait for a molecule, so it can't exceed the collisions, and methods that all reach that limit may still differ on the barrier. Tunnelling, other conformers and a weakly bound molecule's free gliding are left out, so the spread isn't the whole error. These are single steps on an ideal face, and not rates of growth."}, "known_errors": ["This method's transition states missed our check against measurements: r²SCAN+rVV10 put 18 of 19, mostly of small molecules on silicon and metals, lower against the gas than experiments do, and was off by 0.38 eV on average (76% of their mean size, or 3.7 decades in a rate at 250 °C), and rev-vdW-DF2 by 0.30 eV (59%). A second check judged r²SCAN+rVV10's mean errors by pass marks that we fixed beforehand. Its measurements are mostly of small molecules, and its desorptions mostly of weakly bound ones, near 200 K. The 55 free-energy barriers to desorption from metals were 22% off, mostly too high, which passes, but is no better than guessing one value for all (rev-vdW-DF2 was 30% off, mostly too low, and misses). Without Au and Ag r²SCAN+rVV10's error is 32%, which would miss. The 31 on bare oxides and graphite were 18% off, which passes (rev-vdW-DF2 was 29% off, and misses). The 20 prefactors of desorption were 1.5 decades off, mostly too high, which only just passes, but is no better than guessing one value for all. The 16 free-energy barriers to a first reaction on metals were 26% off, mostly too low, which misses (rev-vdW-DF2 was 26% off, mostly too low, and misses). The 14 free-energy barriers to a layer's decomposition on metals were 51% off, mostly too high, which misses, and is no better than guessing one value for all (rev-vdW-DF2 was 50% off, and misses). The worst was four times too high, in a perfect layer that left its fragments no free site, and 3 more layers gave no value. The 10 chances that a precursor reacts at a collision were 4.2 decades off, too high in 8, which misses, and is no better than guessing one value for all (rev-vdW-DF2 was 4.0 decades off, too high in 8, and misses). About half of those references are our estimates from the dose that saturates a face, whereas the calculation is for its best site. The 12 chances that H₂ or CH₄ reacts at a collision with a metal were 1.6 decades off, too high in 12, which passes (rev-vdW-DF2 was 1.0 decades off, too high in 10, and passes). The 43 full layers' densities were 27% off, which misses. On metals the outcome was right for 42 of 43 molecules that react on heating, and 18 of 27 that leave whole, which misses. Another 5 of its slowest cases hadn't ended. No rate was checked for a precursor of Mo, Ru or Hf, on a native oxide, or for any precursor on a layer.", "The layer is one packing in a small periodic cell, on an ideal slab, and a missing molecule repeats in every cell. A real layer has a range of gaps, and boundaries and dirt, and can spread aside to make room. A co-reactant can also change it, as by hydrolysing a silane's remaining ligands. So these numbers don't say whether a real film grows. No barrier in a layer has been checked against a measurement.", "Forty cases on layers were searched again, from another seed and with twice the effort. In r²SCAN+rVV10, 76 bound states moved by 0.06 eV on average (5% of the binding), and three were lower by 0.2 to 0.9 eV. 126 reactions' tops moved by 0.15 eV (13% of their mean distance from the gas's level): 12 were lower by 0.2 to 1.3 eV, and 14 higher by 0.2 to 1.0. So the fastest rate at 250 °C moved over a hundredfold on 17 of 75 faces. Both searches share their potentials and their rules for sites, and can miss the same path.", "Outside the rates, energies are electronic ones, extrapolated to no smearing, with no zero-point, thermal or entropy terms and no spin–orbit coupling. They hold for this slab and coverage, and the slab's size wasn't varied for this case.", "These are calculated steps on ideal slabs, and no forecast of whether or where a film grows, even where the methods agree. A rule that we built on such steps called 22 of 50 published cases of selective deposition rightly (44%), where always saying “no selectivity” gets 25."], "on_the_full_layer": {"the_layer_alone": {"room_above_the_roomiest_site_Å": 2.5, "work_function_eV": 2.35, "dipole_e_Å": 2.11}, "binding": {"value": {"quantity": "adsorption energy of the whole precursor, which is negative where it binds", "eV": {"r²SCAN+rVV10": -0.58, "optB88-vdW": -0.68, "rev-vdW-DF2": -0.46}, "agreement": "The slab's 3 methods with dispersion agree on the sign, and span 0.22 eV, or 38% of r²SCAN+rVV10's value."}, "held_by": "no bond or hydrogen bond, going by distances", "shortest_distances_Å": {"its O to an inhibitor's H": 2.51}, "height_of_its_Mo_above_the_undisturbed_layer's_highest_heavy_atom_Å": 2.1, "bader_charge_of_the_bound_molecule_e": -0.19}, "reactions": [{"sort": "scission of its Mo–CO bond", "equation": "Mo(CO)₆ → Mo(CO)₅* + CO*", "outcome": "DFT converged a saddle.", "doubts": ["Some of these results are doubtful; see the notes after them."], "values": [{"quantity": "energy of the saddle, from the layer and the gas apart", "eV": {"r²SCAN+rVV10": 1.0, "optB88-vdW": 0.91, "rev-vdW-DF2": 1.18}, "agreement": "The slab's 3 methods with dispersion agree on the sign, and span 0.27 eV, or 27% of r²SCAN+rVV10's value."}, {"quantity": "barrier, from the bound precursor to the saddle", "eV": {"r²SCAN+rVV10": 1.58, "optB88-vdW": 1.59, "rev-vdW-DF2": 1.63}, "agreement": "The slab's 3 methods with dispersion span 0.05 eV, or 3% of r²SCAN+rVV10's value."}, {"quantity": "that top less the same reaction's on the clean face, each from its own reactants apart, in its own cell and at its own best site, which needn't be the same one", "eV": {"r²SCAN+rVV10": 6.31, "optB88-vdW": 5.22, "rev-vdW-DF2": 5.8}, "agreement": "The slab's 3 methods with dispersion agree on the sign, and span 1.09 eV, or 17% of r²SCAN+rVV10's value."}, {"quantity": "reaction energy with all the products on the surface, from the layer and the gas apart", "eV": {"r²SCAN+rVV10": -1.32, "optB88-vdW": -1.28, "rev-vdW-DF2": -1.06}, "agreement": "The slab's 3 methods with dispersion agree on the sign, and span 0.26 eV, or 20% of r²SCAN+rVV10's value."}], "states": [{"state": "the reaction's top", "energy_eV": 1.0, "lengths_Å": {"Mo145–C146": 2.87, "C146–Mo67": 3.43}, "height_of_its_Mo_above_the_undisturbed_layer's_highest_heavy_atom_Å": 0.3, "bonded_neighbours_Å": {"Mo67": "N90 2.15, C89 2.39, C91 2.41, C95 2.49, 10 Mo at 2.67 to 3.15", "Mo145": "C156 1.94, C150 2.04, C152 2.04, C154 2.04, C148 2.05", "C146": "O147 1.26, Mo83 2.24, Mo84 2.25"}, "bader_charges_e": {"Mo67": 0.39, "Mo145": 1.39, "C146": 0.2}, "work_function_eV": 3.64, "dipole_e_Å": 1.02}, {"state": "the products on the surface", "energy_eV": -1.32, "lengths_Å": {"Mo145–C146": 3.43, "C146–Mo67": 3.86}, "height_of_its_Mo_above_the_undisturbed_layer's_highest_heavy_atom_Å": 0.9, "bonded_neighbours_Å": {"Mo67": "N90 2.16, C89 2.36, C95 2.45, C91 2.45, 10 Mo at 2.71 to 3.20", "Mo145": "C156 1.95, C152 2.04, C148 2.04, C154 2.05, C150 2.05, O147 2.24", "C146": "O147 1.21, Mo83 1.94, Mo78 2.61, Mo82 2.68"}, "bader_charges_e": {"Mo67": 0.34, "Mo145": 1.5, "C146": 0.37}, "work_function_eV": 3.61, "dipole_e_Å": 1.05}], "positions_Å": {"the reaction's top": "Mo67 6.07 6.50 12.65; Mo83 8.82 7.00 12.62; Mo84 8.39 4.36 12.72; Mo145 8.72 5.07 17.23; C146 8.89 5.71 14.45; O147 9.26 6.88 14.71; C148 9.98 6.67 17.40; O149 10.69 7.57 17.53; C150 10.36 3.90 17.48; O151 11.29 3.29 17.80; C152 7.10 6.29 17.49; O153 6.21 6.93 17.82; C154 7.42 3.51 16.98; O155 6.64 2.68 16.90; C156 8.59 4.89 19.17; O157 8.50 4.76 20.31"}, "notes_on_the_results": {"doubts": ["Its saddle wasn't followed down to the reactants and the products.", "The search moved inhibitors by up to 2.2 Å across the face, and the energies include that. No barrier to those moves was calculated, so the layer may block more than this shows."]}}, {"sort": "an attack at a lone pair of the inhibitor's N", "equation": "[C₅H₇N₂]* + Mo(CO)₆ → [C₅H₇N₂]Mo(CO)₅* + CO", "outcome": "Its products didn't keep their bonds as DFT relaxed them."}], "rates": {"celsius": [150, 250, 350], "gas_pressure_Pa": 10, "log10_collisions_with_a_site_per_second": [4.2, 4.2, 4.1], "the_whole_molecule": {"vibrations": "estimated", "entropy_of_adsorption_J_per_mol_K_at_250_C_and_1_bar": -162, "desorption": {"log10_prefactor_per_second_at_250_C": 16.4, "arrhenius_activation_energy_eV_at_250_C": {"r²SCAN+rVV10": 0.47, "optB88-vdW": 0.57}, "log10_rate_constant_per_second": {"r²SCAN+rVV10": [10.8, 11.9, 12.6], "rev-vdW-DF2": [12.3, "at once", "at once"], "optB88-vdW": [9.6, 10.9, 11.8], "spread": [2.7, null, null]}}, "log10_share_of_sites_taken_if_it_did_not_react": {"r²SCAN+rVV10": [-6.6, -7.8, -8.5], "rev-vdW-DF2": [-8.1, -8.9, -9.5], "optB88-vdW": [-5.4, -6.8, -7.7], "spread": [2.7, 2.1, 1.8]}}, "reactions": [{"equation": "Mo(CO)₆ → Mo(CO)₅* + CO*", "vibrations": "estimated", "over_its_transition_state_from_the_bound_molecule": {"log10_prefactor_per_second_at_250_C": 10.8, "arrhenius_activation_energy_eV_at_250_C": {"r²SCAN+rVV10": 1.49, "rev-vdW-DF2": 1.54, "optB88-vdW": 1.5}, "log10_rate_constant_per_second": {"r²SCAN+rVV10": [-6.9, -3.6, -1.3], "rev-vdW-DF2": [-7.6, -4.1, -1.7], "optB88-vdW": [-7.0, -3.6, -1.3], "spread": [0.7, 0.5, 0.4]}}, "log10_reverse_rate_constant_per_second": {"r²SCAN+rVV10": [-15.2, -9.9, -6.3], "rev-vdW-DF2": [-14.1, -9.1, -5.7], "optB88-vdW": [-13.5, -8.6, -5.3], "spread": [1.7, 1.3, 1.0]}, "log10_chance_that_a_colliding_molecule_reacts_before_it_leaves": {"r²SCAN+rVV10": [-17.8, -15.5, -13.9], "rev-vdW-DF2": [-19.9, -17.2, -15.3], "optB88-vdW": [-16.6, -14.6, -13.1], "spread": [3.3, 2.6, 2.2]}, "log10_rate_per_site_per_second": {"r²SCAN+rVV10": [-13.6, -11.3, -9.8], "rev-vdW-DF2": [-15.7, -13.0, -11.2], "optB88-vdW": [-12.4, -10.4, -9.0], "spread": [3.3, 2.6, 2.2]}}]}}, "on_the_layer_with_one_molecule_missing": {"the_layer_alone": {"room_above_the_roomiest_site_Å": 4.1, "work_function_eV": 2.85, "dipole_e_Å": 1.7}, "binding": {"value": {"quantity": "adsorption energy of the whole precursor, which is negative where it binds", "eV": {"r²SCAN+rVV10": -0.62, "optB88-vdW": -0.73, "rev-vdW-DF2": -0.51}, "agreement": "The slab's 3 methods with dispersion agree on the sign, and span 0.22 eV, or 35% of r²SCAN+rVV10's value."}, "held_by": "bonding of its O to the face's Mo", "shortest_distances_Å": {"its O to the face's Mo": 2.24}, "height_of_its_Mo_above_the_undisturbed_layer's_highest_heavy_atom_Å": 1.9, "bader_charge_of_the_bound_molecule_e": -0.33}, "reactions": [{"sort": "scission of its Mo–CO bond", "equation": "Mo(CO)₆ → Mo(CO)₅* + CO*"}], "not_searched": ["No further reaction was searched, since in the learned potential the precursor reacts freely with the face itself."], "rates": {"celsius": [150, 250, 350], "gas_pressure_Pa": 10, "log10_collisions_with_a_site_per_second": [4.2, 4.2, 4.1], "the_whole_molecule": {"vibrations": "estimated", "entropy_of_adsorption_J_per_mol_K_at_250_C_and_1_bar": -169, "desorption": {"log10_prefactor_per_second_at_250_C": 16.7, "arrhenius_activation_energy_eV_at_250_C": {"r²SCAN+rVV10": 0.59, "rev-vdW-DF2": 0.48, "optB88-vdW": 0.7}, "log10_rate_constant_per_second": {"r²SCAN+rVV10": [9.6, 11.0, 11.9], "rev-vdW-DF2": [11.0, 12.1, 12.8], "optB88-vdW": [8.3, 10.0, 11.0], "spread": [2.7, 2.1, 1.8]}}, "log10_share_of_sites_taken_if_it_did_not_react": {"r²SCAN+rVV10": [-5.4, -6.9, -7.8], "rev-vdW-DF2": [-6.8, -7.9, -8.7], "optB88-vdW": [-4.1, -5.8, -6.9], "spread": [2.7, 2.1, 1.8]}}, "reactions": [{"equation": "Mo(CO)₆ → Mo(CO)₅* + CO*"}]}}, "run_times": ["annealing of the layer with the learned potential PET-MAD and D3(BJ), 2 runs (130 to 144 atoms): 218 to 423 s each on 16 vCPUs (AMD EPYC).", "search for the precursor's poses on the layer with the learned potential PET-MAD and D3(BJ), 2 runs (143 to 157 atoms): 523 to 619 s each on 16 vCPUs (AMD EPYC).", "search for the precursor's reaction in the layer with the learned potential PET-MAD and D3(BJ), 3 runs (143 to 157 atoms): 1,467 to 2,704 s each on 16 vCPUs (AMD EPYC, Intel Xeon).", "r²SCAN+rVV10 relaxation of a molecule in the DFT code, with the learned potential PET-MAD choosing the steps (13 atoms): 85 s on 8 vCPUs (AMD EPYC).", "r²SCAN+rVV10 single point of a molecule in the DFT code, with a search for lower electronic states (13 atoms): 46 s on 8 vCPUs (AMD EPYC).", "r²SCAN+rVV10 relaxation, with the learned potential PET-MAD choosing the steps, 10 runs (130 to 157 atoms): 92 to 866 s each on 16 vCPUs (AMD EPYC, Intel Xeon).", "anneals by molecular dynamics, and relaxations with a learned potential, and not DFT, 4 runs (143 to 157 atoms): 71 to 191 s each on one shared H100.", "r²SCAN+rVV10 single point, with a search for lower electronic states, 8 runs (130 to 157 atoms): 1,091 to 1,381 s each on 16 vCPUs (AMD EPYC).", "r²SCAN+rVV10 search for a saddle in the DFT code, with the learned potential PET-MAD choosing the steps, 2 runs (143 to 157 atoms): 1,267 to 1,695 s each on 16 vCPUs (AMD EPYC).", "rev-vdW-DF2 single point, with a search for lower electronic states, 8 runs (130 to 157 atoms): 563 to 2,383 s each on 16 vCPUs (AMD EPYC, Intel Xeon).", "optB88-vdW single point, with a search for lower electronic states, 8 runs (130 to 157 atoms): 456 to 3,920 s each on 16 vCPUs (AMD EPYC, Intel Xeon).", "rev-vdW-DF2 single point of a molecule in the DFT code, with a search for lower electronic states (13 atoms): 25 s on 8 vCPUs (AMD EPYC).", "optB88-vdW single point of a molecule in the DFT code, with a search for lower electronic states (13 atoms): 25 s on 8 vCPUs (AMD EPYC)."]}